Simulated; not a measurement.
{"formula": "Cu3Zn", "space_group": "Pm-3m", "property": "surface energy and work function", "of": {"face": "(1 1 1)", "termination": "Cu3Zn, with Cu3Zn at 2.09 Å beneath it as cut"}, "method": {"name": "r²SCAN on a slab", "program": "dft", "known_error": "In our r²SCAN tests, work functions were 0.2 eV too low on average and up to 0.7 (37 faces of 16 crystals), and five elements' mean surface energies within 21% of measurement; compounds' are untested."}, "notes": ["The surface stress is rough: in our test on one face of a metal, it went from 0.8 to 1.9 N/m with the mesh and the thickness.", "The cut breaks 26.4 Cu–Cu (2.56 Å) and 26.4 Cu–Zn (2.56 Å) bonds per nm², for the two new faces together.", "The slab is bare and stoichiometric. A learned potential (PET-OMat) chose its cut and starting positions, from which r²SCAN relaxed it. A reconstruction may have been missed, and no other thickness was tried."], "structure": {"cell": {"a": 3.625}, "sites": [["Cu", "3c", 0, 0.5, 0.5], ["Zn", "1a", 0, 0, 0]], "relaxed_in": "r²SCAN", "starting_structure": "a calculated one from the Alexandria database", "slab": {"atoms": 28, "thickness_A": 14.6, "surface_cell": {"a": 5.13, "b": 5.13, "gamma": 60.0}}}, "values": {"surface_energy_J_per_m2": 1.42, "work_function_eV": 4.86, "tensile_surface_stress_averaged_over_directions_N_per_m": 2.3, "outer_atoms_move_out_from_slab_middle_A": {"Cu": -0.05, "Zn": 0.12}}, "ground_state": {"method": "r²SCAN", "program": "dft", "energy_above_hull_meV_per_atom": 0, "magnetic_order": "none"}, "run_times": {"this_property": ["The learned potential PET-OMat, first guess at the structure, which DFT may not use (4 atoms): 9 s on 4 vCPUs (AMD EPYC).", "The learned potential PET-OMat, screening and relaxations of candidate slabs, 3 runs (at most 112 atoms): from 23 s (1 face) to 60 s (8 faces) on 16 vCPUs (Intel Xeon), summing to 1.8 min.", "r²SCAN relaxation in a fixed cell, 4 runs (cell with vacuum): from 14 s (16 atoms, 100 k-points, 5 steps) to 47 s (24 atoms, 80 k-points, 4 steps) on 16 vCPUs, summing to 2.2 min.", "r²SCAN single point, 3 runs (cell with vacuum): from 14 s (28 atoms, 121 k-points) to 65 s (48 atoms, 88 k-points) on 16 vCPUs (AMD EPYC), summing to 2.2 min.", "r²SCAN single point, 5 runs: from 14 s (4 atoms, 4,050 k-points) to 67 s (8 atoms, 2,288 k-points) on 4 vCPUs (Intel Xeon), summing to 3.3 min.", "Together these used 1.9 vCPU-hours.", "These runs were for 4 cuts of its faces together."]}}